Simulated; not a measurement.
{"formula": "AlCrGeO6", "space_group": "P4_2nm", "property": "magnetic moments under pressure", "method": {"name": "r²SCAN+U (U = 1 eV on Cr), from cells of slightly less and more volume with the shape and atoms relaxed, at 0 K", "program": "dft", "known_error": "In our tests of r²SCAN on three strongly magnetic metals, the net moment's fall with pressure was within 12% of the measured one in two of them, but three times too small in YFe₂, and in 29 crystals whose d ln m/d ln V was 1 or more, another meta-GGA found no magnetic order in half, and typically differed by a factor of two in the rest."}, "notes": ["The remaining notes are on the crystal's structure and ground state.", "r²SCAN+U can choose the wrong magnetic order, or give one to a crystal that really has none."], "caution": "The crystal's structure or ground state is in some doubt; see the notes after the results.", "values": {"log_moment_slope_with_log_volume": 2.95, "hydrostatic_bulk_modulus_GPa": 238}, "structure": {"cell": {"a": 4.382, "c": 8.584}, "sites": [["Al", "2a", 0, 0, 0], ["Cr", "2a", 0, 0, 0.3327], ["Ge", "2a", 0, 0, 0.6671], ["O", "4c", 0.1957, 0.1957, 0.1671], ["O", "4c", 0.195, 0.195, 0.4989], ["O", "4c", 0.1992, 0.1992, 0.8329]], "relaxed_in": "r²SCAN+U (U = 1 eV on Cr)", "starting_structure": "a calculated one from the Alexandria database"}, "ground_state": {"method": "r²SCAN+U", "program": "dft", "energy_above_hull_meV_per_atom": 76, "magnetic_order": "ferromagnetic"}, "notes_on_the_results": {"notes": ["With 2% less and more volume (steps of 0.02 in ln V), and the shape and atoms relaxed, in the same magnetic order, the pressure changes by +5.02 and −4.52 GPa, which is a bulk modulus of 238 GPa. Each 1% of volume changes a by 0.39% and c by 0.23%.", "The integral of the spin density's size, which is 0.24 μB per atom, changes by −5.71% when squeezed and by +6.09% when stretched, so d ln m/d ln V is 2.95. The net moment doesn't change.", "The remaining notes are on the crystal's structure and ground state.", "The crystal comes out as a metal with its U, which suits insulators: a U favours moments, and an order of charges or orbitals that would open a gap can be missed."]}, "run_times": {"this_property": ["r²SCAN+U relaxation in a fixed cell, 5 runs (18 atoms, 512 k-points, spin-polarised): from 29 s (2 steps) to 60 s (5 steps) on 16 vCPUs (AMD EPYC), summing to 3.7 min."]}}